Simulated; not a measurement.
{"formula": "BiSe2", "space_group": "C2/m", "property": "point defect", "of": {"defect": "F on Se's site", "site": ["Se", "4i", 0.351, 0, 0.3911]}, "method": {"name": "DD-RSH-CAM supercell at one k-point, with the atoms held where r²SCAN+rVV10 left them after a search in PBEsol, and corrected for its size", "program": "VASP 6.6.1, with our DFT code for the band gap and the permittivities, and pydefect 0.10.1 for the correction", "known_error": "Seventeen donors' levels were 0.19 eV from measured ones on average, but the six deeper than 0.1 eV were 0.4 off and the worst 1.7."}, "notes": ["Charges from +1 to −1 were calculated, in a supercell of 48 atoms whose images lie 11.5 Å apart. There, at one mean-value k-point, away from Γ, VASP relaxed twelve defect structures with PBEsol, and then, with r²SCAN+rVV10, the best at each charge that the defect held. A relaxation stops, often at its first step in the second functional, once it is predicted to gain under 4 meV more in the first or 8 meV in the second, and that gain is counted. One that runs out of steps may have up to 50 meV left. The size correction (after Kumagai and Oba) uses a static permittivity of 13 to 93 by axis. Of two sites it is on the one that is lowest at a charge of +1, by 0.65 eV in PBEsol. Its other charges were started only there, and on another site its levels may differ.", "Only the nearest neighbours are listed, so longer bonds may be left out.", "A shallow level's depth isn't the hybrid's own, since the model takes its mass and permittivity from the study in r²SCAN.", "The remaining notes are on the crystal's structure and ground state.", "The ground state's two gaps alone don't show whether spin–orbit coupling has inverted the bands.", "Without spin–orbit coupling, the gap in r²SCAN+rVV10 of a compound of Pb, Bi or Po can be far wider than the real one, as it is in PbTe and Bi₂Te₃.", "With spin–orbit coupling a gap in r²SCAN+rVV10 is usually too narrow, unless the bands are inverted, so it needn't be nearer the real one than the gap without."], "caution": "The crystal's structure or ground state is in some doubt; see the notes after the results.", "structure": {"cell": {"a": 11.213, "b": 4.103, "c": 8.035, "beta": 107.4}, "sites": [["Bi", "4i", 0.1013, 0, 0.3275], ["Se", "4i", 0.351, 0, 0.3911], ["Se", "4i", 0.3903, 0, 0.9299]], "relaxed_in": "r²SCAN+rVV10", "starting_structure": "a calculated one from the Alexandria database"}, "values": {"host_band_gap_eV": 1.06, "stable_charges": [1, 0], "transition_levels": [{"charges": "+1/0", "above_valence_band_eV": 1.06, "below_conduction_band_eV": 0.0, "kind": "shallow donor"}]}, "ground_state": {"method": "r²SCAN+rVV10", "program": "our DFT code", "energy_above_hull_meV_per_atom": 37, "magnetic_order": "none"}, "notes_on_the_results": {"notes": ["VASP then ran DD-RSH-CAM on three of the defect's structures and on the perfect cell, with the atoms held. Those are the states that were stable in r²SCAN or might become so, and the hybrid hasn't tested any other charge. The valence-band top is the perfect cell's highest level, moved by r²SCAN's step from its k-point to the true top, and the gap of 1.1 eV is DD-RSH-CAM's by our DFT code. These values leave out spin–orbit coupling, which narrows the ground state's gap by 0.50 eV. DD-RSH-CAM's share of exact exchange falls from 100% at short range to 8% at long range, which is the inverse of the crystal's electronic permittivity, and is half way between at 0.4 Å.", "As the Fermi level rises through the gap, the defect's charge goes from +1 to 0. (+1/0) is shallow: no deeper state of its electron was found, and a hydrogen-like model with a calculated band mass of 0.19 free-electron masses binds it by under 0.01 eV. No negative state was found to be stable in the gap (though the crossing (+1/−1) lies only 0.21 eV inside the conduction band).", "Counting from the valence-band top, the study from r²SCAN+rVV10's energies, in HSE06's gap of 1.0 eV, has (+1/0) shallow, under 0.01 eV from the conduction-band bottom by a hydrogen-like model.", "At a charge of +1, it has 3 Bi at 2.20 to 2.86 Å, where Se had 3 Bi at 2.69 to 2.98 Å and 1 Se at 3.28 Å (of which 1 Se is now 3.64 Å away), and lies 0.7 Å off the site.", "In DD-RSH-CAM some of the charge is in a band at a charge of 0, so that state is left out.", "These further numbers aren't settled. A state at a charge of 0 isn't counted, since some of the charge is in a band. If it is counted, then by DD-RSH-CAM's own states, at +1, 0 and −1, (+1/0) lies 0.37 eV inside the conduction band. The energy of so spread an electron depends on the cell. At its one k-point, the perfect crystal's lowest empty level lies 0.56 eV above the conduction-band bottom, and the electron gains up to 0.14 eV by exchange with itself.", "The remaining notes are on the crystal's structure and ground state.", "The crystal's relaxation moved far from the starting structure.", "The crystal's relaxation began in space group P-1 with 6 atoms in the primitive cell, and ended within 0.03 Å of the higher symmetry of space group C2/m.", "Another structure of this formula, one from the Materials Project in space group C2/m too but with its atoms arranged differently, lies 22 meV per atom below the crystal."]}, "run_times": {"this_property": ["Our DFT code, r²SCAN DFPT permittivity and Born charges with their ground state (6 atoms, 160 k-points, 972-point k-mesh for the density and further k-points of its own for the field's response): 92 s on 16 vCPUs (AMD EPYC).", "Our DFT code, RPA@r²SCAN dielectric matrix at one q-point with its ground state (6 atoms, 4 k-points, 736 empty bands, 150 eV screening cutoff): 13 s on 16 vCPUs (AMD EPYC).", "Our DFT code, DD-RSH-CAM single point (6 atoms, 105 k-points): 1.9 min on 16 vCPUs (AMD EPYC).", "Our DFT code, DD-RSH-CAM's screened stand-in single point with band energies (6 atoms, 105 k-points, bands at 8 k-points): 3.0 min on 16 vCPUs (AMD EPYC).", "Our DFT code, r²SCAN single point, 2 runs (6 atoms): 9 s (64 k-points) and 16 s (216 k-points) on 4 vCPUs (AMD EPYC).", "Our DFT code, r²SCAN single point with band energies (6 atoms, 160 k-points, bands at 371 k-points): 13 s on 16 vCPUs (AMD EPYC).", "Our DFT code, r²SCAN single point with band energies, 4 runs (6 atoms, 160 k-points): from 15 s (bands at 45 k-points) to 19 s (bands at 15 k-points) on 4 vCPUs (AMD EPYC), summing to 71 s.", "Our DFT code, HSE06 single point with band energies (6 atoms, 105 k-points, bands at 8 k-points): 3.0 min on 16 vCPUs (AMD EPYC).", "Our DFT code, r²SCAN single point with band energies (6 atoms, 120 k-points, bands at 4 k-points): 11 s on 4 vCPUs (AMD EPYC).", "Our DFT code, r²SCAN DFPT Γ-point phonons, permittivity and Born charges with their ground state (6 atoms, 160 k-points, 972-point k-mesh for the density and further k-points of its own for the field's response): 88 s on 16 vCPUs (AMD EPYC).", "pydefect, finite-size charge corrections, 16 runs: 2 to 4 s each on 4 vCPUs, summing to 43 s.", "Its runs, timed or not, include those on the perfect crystal, and the semilocal search for the defect's structures."]}}